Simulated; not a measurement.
{"formula": "LaRh3In2", "space_group": "P6/mmm", "property": "electric field gradients and quadrupole couplings", "method": {"name": "r²SCAN", "program": "dft", "known_error": "In our tests on 74 crystals, 83 quadrupole couplings of various elements lay typically 10% from the measured ones, and within 25% four times in five, though small ones can be far off."}, "notes": ["The gradients are for atoms at rest. Vzz is the tensor's principal value of largest size. A coupling is the size of eQVzz/h, for the isotope's tabulated quadrupole moment Q (Stone, IAEA, INDC(NDS)-0833, 2021).", "Spin–orbit coupling is left out, which can move the gradients at and beside In. In our tests it moved some heavy elements' by next to nothing, and Bi's in Bi₂Se₃ by over half."], "caution": "Some of these results are doubtful; see the notes after them.", "values": {"sites": {"La": {"Vzz_1e21_V_per_m2": 15.9, "asymmetry": 0.0, "isotope": "139La", "quadrupole_coupling_size_MHz": 79.3, "highest_NQR_line_MHz": 17.0}, "Rh": {"Vzz_1e21_V_per_m2": -14.2, "asymmetry": 0.7}, "In": {"Vzz_1e21_V_per_m2": -20.3, "asymmetry": 0.0, "Vzz_axis": "along c", "isotope": "115In", "quadrupole_coupling_size_MHz": 379, "highest_NQR_line_MHz": 63.1}}}, "structure": {"cell": {"a": 5.747, "c": 4.345}, "sites": [["La", "1a", 0, 0, 0], ["Rh", "3f", 0.5, 0, 0], ["In", "2d", "1/3", "2/3", 0.5]], "relaxed_in": "r²SCAN", "starting_structure": "a guess, made by putting other elements into another crystal's structure, and relaxing or resizing it with learned potentials"}, "ground_state": {"method": "r²SCAN", "program": "dft", "energy_above_hull_meV_per_atom": 0, "magnetic_order": "none"}, "notes_on_the_results": {"notes": ["By Löwdin's projections, In's p orbital along the axis of Vzz holds 0.83 electrons, and the two across it 0.63 each on average. These counts move charge from anions to cations, so they compare only between sites with like neighbours, and to about 0.03 electron. In our tests an imbalance of under 0.2 electron followed the gradient poorly.", "At La and Rh, a coarser mesh of k-points may change the gradient by up to a quarter, or by 0.04 × 10²¹ V/m² where it is small.", "The remaining notes are on the crystal's structure and ground state.", "Learned potentials relaxed some other structures of this formula and put them higher, and DFT didn't calculate them, so one may still be lower."]}, "run_times": {"this_property": ["r²SCAN single point with electric field gradients, 2 runs (6 atoms): 15 s (1,815 k-points) and 29 s (3,724 k-points) on 4 vCPUs (AMD EPYC).", "r²SCAN single point (6 atoms, 972 k-points): 16 s on 4 vCPUs (AMD EPYC).", "Together these used 4.0 vCPU-minutes."]}}